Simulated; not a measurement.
{"formula": "PaRu3H", "space_group": "Pm-3m", "property": "optical response and colour of a metal", "method": {"name": "r²SCAN", "program": "dft", "known_error": "In our tests on 21 metals, its reflectance near 633 nm missed the measured one by 4 percentage points in the median, but by 19 to 28 in copper, TiN and AuAl₂, and in an earlier test by 38 in VN."}, "notes": ["The spectrum is that of independent particles, without local fields or spin–orbit coupling. The free electrons' damping isn't calculated, but taken as 0.1 eV. The transitions between bands are smeared by 0.1 eV, and their lifetimes, which would smooth peaks and dips, are left out.", "A reflectance is a flat surface's at normal incidence, and the colour is that of its mirror reflection in daylight. They and ε are means over polarisations. The film is free-standing and has that mean ε, and the sunlight is AM1.5G. The sphere is far smaller than the wavelength, and a value for a range is a mean over photon energy. The dip is the lowest clear local minimum from 390 to 750 nm, and its place is only rough.", "Correlation, which makes the electrons of a narrow f band heavier, is left out, so the real plasma energies are probably lower. r²SCAN misplaces the f levels of Pa, so the transitions from or to them are unreliable.", "The lowest plasmon is taken as the first energy at which ε₁ rises through zero with an ε₂ under 2, or under 5 if that zero is sharp. The strongest peak of energy loss can lie far higher. Over 8 eV ε₁ often grazes zero, so the plasmon can be many eV wide, and another zero could have counted. Its energy hasn't been tested against measurement.", "The remaining notes are on the crystal's structure and ground state.", "Few compounds of Pa have been made, so a missing competing phase is likelier than usual.", "DFT can miss strong correlation in the 5f bands of protactinium, so the real states at the Fermi level may be quite different."], "values": {"unscreened_plasma_energy_of_free_electrons_eV": 6.97, "lowest_plasmon_eV": 12.26, "interband_onset_eV": null, "reflectance_percent": {"450 nm": 45, "550 nm": 56, "633 nm": 57, "650 nm": 58}, "permittivity_at_633_nm": {"ε1": -2.8, "ε2": 21}, "dip_in_reflectance": {"wavelength_nm": 390, "reflectance_percent": 40}, "interband_ε2": {"0.5 eV": 7.6, "0.75 eV": 56, "1 eV": 66, "1.25 eV": 36, "1.5 eV": 26, "2 eV": 20, "3 eV": 14, "5 eV": 14}, "plasmonic_quality_−ε1/ε2_at_633_nm": 0.13, "colour_CIELAB": {"L*": 79, "a*": 0, "b*": 10, "C*": 10}, "sunlight_absorbed_by_an_opaque_piece_percent": 36, "daylight_through_a_10_nm_film_percent": 24, "absorption_of_a_small_sphere_in_water_um2_per_um3": {"400 to 700 nm": 14, "700 to 1350 nm": 3.9}, "mean_interband_ε2_from_800_to_2500_nm": 43}, "structure": {"cell": {"a": 4.053}, "sites": [["Pa", "1a", 0, 0, 0], ["Ru", "3c", 0, 0.5, 0.5], ["H", "1b", 0.5, 0.5, 0.5]], "relaxed_in": "r²SCAN", "starting_structure": "a calculated one from the Open Quantum Materials Database"}, "ground_state": {"method": "r²SCAN", "program": "dft", "energy_above_hull_meV_per_atom": 0, "magnetic_order": "none"}, "notes_on_the_results": {"notes": ["The mean ε₁ first rises through zero at 2.40 eV, but with an ε₂ of 15 that is too damped to count as a plasmon. The lowest zero that is sharp, or has little loss, is the plasmon at 12.26 eV.", "Up to 8 eV, the mean ε₂ of the transitions between bands has local peaks of 69 at 0.9 eV and 34 at 3.8 eV. It is already over 1 at 0.3 eV, the lowest energy that is looked at, so no onset is given. A clear window, in which it stays under 1 just above the plasmon, is looked for only where the plasmon lies under 5 eV.", "Between 0.5 and 5 eV, a small sphere of it in water absorbs with its most prominent peak at 2.60 eV, where its cross-section for each volume is 16 μm² per μm³ and ε is 2.6 + 15i. By 5 eV that cross-section has risen further, to 37. The sphere's plasmon needs ε₁ near −3.5 and a small ε₂."]}, "run_times": {"this_property": ["r²SCAN single point with independent-particle optics (5 atoms, 864 k-points, 82 bands, k·p interpolation between the k-points): 16 s on 4 vCPUs (AMD EPYC)."]}}